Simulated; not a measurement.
{"formula": "YPO4·2H2O", "space_group": "C2/c", "property": "Seebeck coefficient against doping and temperature", "of": {"carriers": "holes"}, "method": {"name": "Boltzmann equation at a constant relaxation time, on HSE06's bands with spin–orbit coupling, as our own script fitted them to its levels and r²SCAN's", "program": "The DFT code and BoltzTraP2 26.3.1", "known_error": "In our only tests with gaps over 1 eV in r²SCAN, on three oxides and TiCoSb, whose gaps reach 2.2 eV, it fell short of all 14 measured coefficients, typically by a third."}, "notes": ["BoltzTraP2 interpolated the bands from 129 k-points that symmetry leaves distinct, and misses further points near the edges by about 3 meV.", "Each mass is that of one parabolic band with as many holes and the same conductivity or Seebeck coefficient.", "The values without an axis are for grains of all orientations side by side. In so low a symmetry the axes are the conductivity's principal ones, which are found anew at each doping and temperature.", "While one sign of carrier conducts, the coefficient depends on how the relaxation time changes with energy, and not on its length. The second set of values has scattering in proportion to the density of states, which in doped crystals missed measurements by more, nearly always falling short, and sometimes had the wrong sign.", "Doping only moves the Fermi level in the static crystal's bands, which is crude at 10²¹ per cm³. Phonon drag and polarons are left out, and whether the crystal can be so doped or so heated isn't calculated.", "The remaining notes are on the crystal's structure and ground state.", "The gap in r²SCAN+rVV10 is typically 20 to 30% too narrow, by our tests."], "caution": "Some of these results are doubtful; see the notes after them.", "structure": {"cell": {"a": 6.136, "b": 14.89, "c": 5.551, "beta": 116.04}, "sites": [["Y", "4e", 0, 0.1697, 0.25], ["H", "8f", 0.2478, 0.0847, 0.7638], ["H", "8f", 0.2484, 0.0013, 0.5868], ["P", "4e", 0, 0.6696, 0.25], ["O", "8f", 0.0871, 0.2719, 0.5806], ["O", "8f", 0.2213, 0.0666, 0.5821], ["O", "8f", 0.2243, 0.3873, 0.922]], "relaxed_in": "r²SCAN+rVV10", "starting_structure": "a calculated one from the Materials Project"}, "values": {"net_doping_per_cm3": [1e+18, 1e+19, 1e+20, 1e+21], "seebeck_coefficient_microvolt_per_K": {"300 K": [783, 585, 388, 197], "600 K": [854, 656, 457, 260], "900 K": [888, 690, 492, 294]}, "seebeck_coefficient_with_scattering_by_density_of_states_microvolt_per_K": {"300 K": [720, 522, 327, 154], "600 K": [824, 626, 428, 236], "900 K": [875, 677, 479, 283]}, "seebeck_coefficient_by_axis_microvolt_per_K": {"best conducting": {"300 K": [792, 594, 396, 204], "600 K": [861, 663, 465, 268], "900 K": [898, 700, 501, 303]}, "second": {"300 K": [755, 557, 359, 165], "600 K": [817, 618, 420, 222], "900 K": [898, 700, 501, 302]}, "third": {"300 K": [805, 607, 411, 227], "600 K": [875, 677, 478, 280], "900 K": [849, 651, 452, 254]}}, "conductivity_over_relaxation_time_1e18_per_ohm_m_s": {"300 K": [0.0037, 0.037, 0.37, 3.4], "600 K": [0.0028, 0.028, 0.28, 2.7], "900 K": [0.0023, 0.023, 0.23, 2.3]}, "conductivity_over_relaxation_time_by_axis_1e18_per_ohm_m_s": {"best conducting": {"300 K": [0.006, 0.06, 0.59, 5.6], "600 K": [0.0048, 0.048, 0.47, 4.6], "900 K": [0.0041, 0.041, 0.41, 4.0]}, "second": {"300 K": [0.0034, 0.034, 0.33, 2.9], "600 K": [0.0019, 0.019, 0.19, 1.8], "900 K": [0.0016, 0.016, 0.16, 1.5]}, "third": {"300 K": [0.0019, 0.019, 0.19, 1.8], "600 K": [0.0017, 0.017, 0.17, 1.7], "900 K": [0.0013, 0.013, 0.13, 1.3]}}, "fermi_level_below_the_valence_band_top_eV": {"300 K": [-0.17, -0.11, -0.05, 0.01], "600 K": [-0.41, -0.29, -0.17, -0.04], "900 K": [-0.65, -0.48, -0.3, -0.11]}, "conductivity_mass_in_electron_masses": {"300 K": [7.5, 7.5, 7.6, 8.3], "600 K": [10, 10, 10, 10], "900 K": [12, 12, 12, 12]}, "seebeck_mass_in_electron_masses": {"300 K": [9.4, 9.4, 9.4, 9.4], "600 K": [8.1, 8.2, 8.1, 8.0], "900 K": [7.1, 7.1, 7.1, 7.0]}, "highest_power_factor_over_relaxation_time_1e10_W_per_m_K2_s": {"300 K": 13, "600 K": 18, "900 K": 20}, "doping_at_that_power_factor_per_cm3": {"300 K": 1e+21, "600 K": 1e+21, "900 K": 1e+21}, "seebeck_coefficient_at_that_power_factor_microvolt_per_K": {"300 K": 197, "600 K": 260, "900 K": 294}, "gap_of_these_bands_eV": 7.8}, "ground_state": {"method": "r²SCAN+rVV10", "program": "dft", "energy_above_hull_meV_per_atom": 10, "magnetic_order": "none"}, "notes_on_the_results": {"notes": ["The holes are so heavy that they may hop rather than move in bands, which the calculation assumes.", "The bands are r²SCAN's, corrected by a fit to HSE06's own levels at 40 k-points. Near the edges the fit misses a point that is left out of it by about 4 meV, on average.", "The bands have a gap of 7.80 eV, against a gap of 6.62 eV in r²SCAN with spin–orbit coupling.", "Within 0.3 eV of their top, the valence bands have maxima at a point near k = (0.44, 0, −0.15) (2 valleys), at Γ (one valley, 0.06 eV lower), at the zone-boundary point k = (0.5, 0.5, −0.5) (one valley, 0.08 eV lower) and at a point near k = (0.32, 0.01, −0.1) (2 valleys, 0.19 eV lower). Here k is in the reciprocal axes of the conventional cell. Valleys with a barrier of under 15 meV between them count as one.", "The highest power factor is sought among the dopings of 10¹⁷ to 10²¹ per cm³ that give the coefficient the carriers' own sign, and leave the Fermi level within 0.5 eV of the gap. At 300, 600 and 900 K it is still rising at one of those limits."]}, "run_times": {"this_property": ["r²SCAN single point (24 atoms, 48 k-points): 7 s on 4 vCPUs (AMD EPYC).", "r²SCAN single point (24 atoms, 192 k-points): 10 s on 16 vCPUs (AMD EPYC).", "r²SCAN single point with band energies (24 atoms, 48 k-points, bands at 98 k-points): 9 s on 16 vCPUs (AMD EPYC).", "r²SCAN single point with band energies (24 atoms, 48 k-points, bands at 15 k-points): 7 s on 4 vCPUs (AMD EPYC).", "r²SCAN+SOC single point with band energies, 5 runs (24 atoms, 48 k-points): from 11 s (bands at 5 k-points) to 30 s (bands at 80 k-points) on 16 vCPUs, summing to 90 s.", "Gaussian-process model of a hybrid's correction to the bands, 3 runs: 1 to 2 s each on 4 vCPUs (AMD EPYC), summing to 4 s.", "HSE06+SOC single point with band energies, 2 runs (24 atoms, 3×3×3 k-mesh, light settings): 76 s (bands at 12 k-points) and 98 s (bands at 18 k-points) on 16 vCPUs (AMD EPYC).", "BoltzTraP2, band interpolation and Boltzmann transport (24 atoms, 14 bands, 129 irreducible k-points): 8 s on 4 vCPUs (AMD EPYC).", "BoltzTraP2, band interpolation and search for valleys (24 atoms, 14 bands, 129 irreducible k-points): 4 s on 4 vCPUs (AMD EPYC).", "Together these used 77 vCPU-minutes."]}}